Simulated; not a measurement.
{"formula": "CdZn4Se5", "space_group": "I-4m2", "property": "point defect", "of": {"defect": "F on Se's site", "site": ["Se", "2c", 0, 0.5, 0.25]}, "method": {"name": "r²SCAN supercell at one k-point, searched from several starting structures in PBEsol, corrected for its size, and set against HSE06's band edges", "program": "VASP 6.6.1, with our DFT code for the band edges and the permittivity, and pydefect 0.10.1 for the correction", "known_error": "Twenty donors' levels were 0.15 eV from measured ones on average, but the seven deeper than 0.1 eV were 0.4 off and the worst 1.4; formation energies were 0.5 eV off for Schottky and Frenkel pairs, nearly all in halides, and a like calculation of neutral oxygen vacancies was 0.8 eV off."}, "notes": ["Only the nearest neighbours are listed, so longer bonds may be left out.", "The remaining notes are on the crystal's structure and ground state.", "The gap in r²SCAN is typically 20 to 30% too narrow, by our tests."], "caution": "The crystal's structure or ground state is in some doubt; see the notes after the results.", "structure": {"cell": {"a": 4.057, "c": 28.986}, "sites": [["Cd", "2a", 0, 0, 0], ["Zn", "4e", 0, 0, 0.2019], ["Zn", "4e", 0, 0, 0.3944], ["Se", "2c", 0, 0.5, 0.25], ["Se", "4f", 0, 0.5, 0.0578], ["Se", "4f", 0, 0.5, 0.6537]], "relaxed_in": "r²SCAN", "starting_structure": "a calculated one from the Materials Project"}, "values": {"host_band_gap_eV": 2.11, "stable_charges": [1, -1], "transition_levels": [{"charges": "+1/-1", "above_valence_band_eV": 1.93, "below_conduction_band_eV": 0.18}], "formation_energy_with_fermi_level_at_valence_band_top_eV": {"+1": -0.06, "-1": 3.8}, "formation_energy_with_fermi_level_in_mid_gap_eV": 1.0, "growth_for_these_energies": {"favours_the_defect": "most", "chemical_potentials_from_elements_at_0_K_eV": {"F": -3.8, "Se": -1.53}, "in_equilibrium_with": ["the phases into which the crystal would decompose, in its place", "elemental Cd", "solid CdSe from the Materials Project", "solid ZnSe from the Materials Project", "solid ZnF₂ from the Materials Project"]}}, "ground_state": {"method": "r²SCAN", "program": "our DFT code", "energy_above_hull_meV_per_atom": 9, "magnetic_order": "none"}, "notes_on_the_results": {"notes": ["Charges from +1 to −1 were calculated, in a supercell of 90 atoms whose images lie 12.2 Å apart. There, at one mean-value k-point, away from Γ, VASP relaxed 13 defect structures with PBEsol, and then, with r²SCAN, the best at each charge that the defect held. A relaxation stops, often at its first step in the second functional, once it is predicted to gain under 4 meV more in the first or 8 meV in the second, and that gain is counted. One that runs out of steps may have up to 50 meV left. The size correction (after Kumagai and Oba) uses a static permittivity of 9.6 to 9.8 by axis. Of three sites it is on the one that is lowest at a charge of +1, by 0.10 and 0.32 eV in PBEsol. Its other charges were started only there, and on another site its levels may differ.", "Aligned by the mean electrostatic potential, HSE06's valence-band top lies 0.32 eV below r²SCAN's, and its conduction-band bottom 0.20 eV above r²SCAN's, whose gap is 1.59 eV with the supercell's settings. Unless it is said below, a deep level stays put while those edges move, so its depth changes by that edge's shift.", "The level (+1/−1) takes more than one electron at once (negative U), and there the charge 0 lies 0.16 eV higher by a hydrogen-like estimate.", "At a charge of +1, it has 2 Zn at 2.01 Å, where Se had 4 Zn at 2.46 Å (of which 2 Zn are now 3.41 to 3.47 Å away), and lies 0.7 Å off the site. At a charge of −1, it has 2 Zn at 1.99 Å, where Se had 4 Zn at 2.46 Å (of which 2 Zn are now 2.84 to 2.97 Å away), and lies 1.1 Å off the site, and 2 Zn atoms have moved 0.7 to 0.9 Å towards the defect's site.", "These energies put the crystal 9 meV per atom above its competing phases of other formulas, which is within the functional's error, so it is taken as level with them, which narrows the chemical potentials' range or fixes them.", "F₂ is taken as no richer than at 1000 K and 1 bar, and all else is at 0 K. With the Fermi level less than 0.06 eV above the valence-band top its energy is below zero, so it would form until it had pushed the Fermi level back.", "The remaining notes are on the crystal's structure and ground state.", "Learned potentials relaxed some other structures of this formula and put them higher, and DFT didn't calculate them, so one may still be lower."]}, "run_times": {"this_property": ["Our DFT code, r²SCAN single point (10 atoms, 49 k-points): 10 s on 4 vCPUs (AMD EPYC).", "Our DFT code, HSE06 single point with band energies (10 atoms, 49 k-points, bands at 1 k-point): 58 s on 16 vCPUs (AMD EPYC).", "Our DFT code, r²SCAN single point with band energies (10 atoms, 81 k-points, bands at 4 k-points): 14 s on 4 vCPUs (AMD EPYC).", "Our DFT code, r²SCAN DFPT Γ-point phonons, permittivity and Born charges with their ground state (10 atoms, 81 k-points, 200-point k-mesh for the density and further k-points of its own for the field's response): 99 s on 16 vCPUs (AMD EPYC).", "pydefect, finite-size charge corrections, 12 runs: 2 to 4 s each on 4 vCPUs, summing to 33 s.", "Its runs, timed or not, include those on the perfect crystal, and any on an element, but not those behind its hull of competing phases."]}}